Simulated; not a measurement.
{"formula": "AgNiRhF6", "space_group": "P4_2nm", "property": "effective masses", "method": {"name": "r²SCAN+U without spin–orbit coupling or phonons, as the bare bands' conductivity masses, averaged over each edge's carriers at 300 K", "program": "The DFT code and BoltzTraP2 26.3.1"}, "notes": ["A carrier's mass is the harmonic mean over directions.", "The distance to the next band is the least at one k-point, among the states within 0.1 eV of the edge.", "The masses are averaged over magnetic domains.", "The moments are held in their order, which a real crystal may have lost at 300 K. Another order, even of nearly the same energy, can halve or double a heavy mass.", "These masses can depend strongly on the U, and with the same U two codes differed by a quarter in one of our tests. Real carriers in such a crystal may hop as small polarons, which are left out.", "The remaining notes are on the crystal's structure and ground state.", "In our tests on five chlorides and bromides, the gap in r²SCAN with a U was up to 1.5 eV too narrow. We have tested no fluoride, whose gap may be several eV too narrow.", "r²SCAN+U can choose the wrong magnetic order, or give one to a crystal that really has none."], "caution": "Some of these results are doubtful; see the notes after them.", "structure": {"cell": {"a": 4.942, "c": 9.668}, "sites": [["Ag", "2a", 0, 0, 0], ["Ni", "2a", 0, 0, 0.3302], ["Rh", "2a", 0, 0, 0.6682], ["F", "4c", 0.1732, 0.1732, 0.504], ["F", "4c", 0.2117, 0.2117, 0.8113], ["F", "4c", 0.2143, 0.2143, 0.1843]], "relaxed_in": "r²SCAN+U (U = 2.4 eV on Ni)", "starting_structure": "a calculated one from the Alexandria database"}, "values": {"electron_mass_mₑ": 15, "electron_masses_by_direction_mₑ": {"in the ab plane": 13, "along c": 19}, "electron_density_of_states_mass_mₑ": 11, "effective_density_of_conduction_states_at_300_K_per_cm3": 9.8e+20, "distance_to_the_next_conduction_band_of_its_spin_eV": 0.0, "hole_mass_mₑ": 31, "hole_masses_by_direction_mₑ": {"in the ab plane": 34, "along c": 26}, "hole_density_of_states_mass_mₑ": 26, "effective_density_of_valence_states_at_300_K_per_cm3": 3.3e+21, "distance_to_the_next_valence_band_of_its_spin_eV": 0.0}, "ground_state": {"method": "r²SCAN+U", "program": "dft", "energy_above_hull_meV_per_atom": 82, "magnetic_order": "antiferromagnetic"}, "notes_on_the_results": {"notes": ["The gap of these bands, 1.49 eV, is well under HSE06's, 2.92, but HSE06 can overstate the gaps of such compounds, so either may be the nearer.", "The magnetic cell is twice as large as the crystal's primitive cell. That folds the bands, so the next band can be the same one, brought from another wavevector."], "on_the_method": {"known_error": "We have no test on magnets or on bands as narrow as its electrons' and holes', whose masses depend strongly on the functional and the U, and whose real carriers often hop as small polarons."}}, "run_times": {"this_property": ["r²SCAN+U single point with band energies, 8 runs (36 atoms, 96 k-points, spin-polarised): from 96 s (bands at 1 k-point) to 6.0 min (bands at 236 k-points) on 16 vCPUs (AMD EPYC), summing to 34 min.", "BoltzTraP2, band interpolation and Boltzmann transport (36 atoms, 32 bands, 488 irreducible k-points): 12 s on 4 vCPUs (AMD EPYC).", "Together these used 9.1 vCPU-hours."]}}